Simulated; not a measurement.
{"formula": "YIn(PO4)2", "space_group": "I-4m2", "property": "lattice thermal conductivity", "of": {"temperature_K": 300}, "method": {"name": "the phonons' Boltzmann equation with three-phonon, four-phonon and isotope scattering, and wave-like tunnelling between branches, on forces from r²SCAN", "program": "The DFT code, phono3py 4.13 and FourPhonon 1.3, with our own scripts for the force constants", "known_error": "In our test of r²SCAN near 300 K on 44 crystals that are bonded in three dimensions, it lay typically 13% above single crystals' measured values and 50% above polycrystals', and one in ten was off by a factor of 2."}, "notes": ["The crystal is taken as perfectly ordered, and any mixing of its elements on one kind of site, as in a solid solution, would usually lower the conductivity, and greatly if their masses differ widely.", "The conductivity is a mean over directions, for the perfect lattice as it is at 0 K, whether or not that survives to this temperature.", "The force constants were fitted to the forces in 118 randomly displaced supercells, with Born charges found by perturbation theory with r²SCAN.", "The strongest bonds set the cubic forces' share, which says little of a loosely held atom.", "The carriers' medians are weighted by the heat that each mode carries, and that of the free path needn't be the product of the other two. These medians follow whichever modes still carry the heat, so more scattering can raise them.", "Branches are counted from the lowest at each wavevector.", "The phonons' mesh has 686 wavevectors, and a listed mode's share of the heat is that of all its equivalent wavevectors together. The modes nearest Γ also stand for the longer waves that the mesh misses, so their shares, and those of the lowest frequencies, depend on the mesh.", "Tunnelling between branches is in the conductivity, and is left out of the shares of the heat and of the medians.", "An element's sites are numbered in the order in which the structure lists them.", "Wavevectors q are in the reciprocal axes of the conventional cell.", "The remaining notes are on the crystal's structure and ground state.", "The gap in r²SCAN is typically 20 to 30% too narrow, by our tests."], "structure": {"cell": {"a": 6.817, "c": 5.949}, "sites": [["Y", "2a", 0, 0, 0], ["In", "2c", 0, 0.5, 0.25], ["P", "2b", 0, 0, 0.5], ["P", "2d", 0, 0.5, 0.75], ["O", "8i", 0.1774, 0, 0.6614], ["O", "8i", 0.3258, 0, 0.085]], "relaxed_in": "r²SCAN", "starting_structure": "a calculated one, made by putting other elements into a structure from the Materials Project or the Crystallography Open Database and relaxing it with the learned potential PET-OMat"}, "values": {"conductivity_W_per_m_K": 7.1, "conductivity_by_axis_W_per_m_K": {"a": 6.5, "b": 6.5, "c": 8.5}, "isotopically_pure_conductivity_W_per_m_K": 7.1, "conductivity_in_100_nm_grains_W_per_m_K": 5.1, "conductivity_by_axis_within_one_100_nm_grain_W_per_m_K": {"a": 4.7, "b": 4.7, "c": 6.0}, "frequency_below_which_heat_is_carried_in_100_nm_grains_cm-1": {"50%": 93, "90%": 233}, "percent_of_heat_by_the_lowest_three_branches_in_100_nm_grains": 68, "lattice_thermal_diffusivity_mm2_per_s": 3.0, "isochoric_heat_capacity_MJ_per_m3_K": 2.39, "heat_carriers": {"median_free_path_nm": 26, "median_speed_km_per_s": 3.5, "median_lifetime_ps": 6.8, "percent_of_heat_capacity_that_carries_half_the_heat": 1.3}, "frequency_below_which_heat_is_carried_cm-1": {"50%": 84, "90%": 201}, "percent_of_heat_by_frequency_cm-1": {"0 to 50": 20, "50 to 100": 46, "100 to 150": 13, "150 to 200": 10, "200 to 250": 4, "250 to 300": 1, "300 to 350": 1, "over 350": 4}, "percent_of_heat_by_branch": {"1": 33, "2": 21, "3": 22, "4": 2, "5": 3, "6": 3, "7 to 36": 16}, "modes_that_carry_the_most_heat": [{"branch": 3, "at": "q = (1/7, 0, 1/7)", "equivalent_wavevectors": 8, "frequency_cm-1": 84, "speed_km_per_s": 7.7, "lifetime_ps": 11, "percent_of_heat": 5.4}, {"branch": 1, "at": "q = (1/7, 0, 0)", "equivalent_wavevectors": 4, "frequency_cm-1": 15, "speed_km_per_s": 2.1, "lifetime_ps": 220, "percent_of_heat": 4.0}, {"branch": 3, "at": "q = (1/7, 1/7, 1/7)", "equivalent_wavevectors": 8, "frequency_cm-1": 92, "speed_km_per_s": 7.2, "lifetime_ps": 8.8, "percent_of_heat": 3.3}, {"branch": 1, "at": "q = (1/7, 0, 1/7)", "equivalent_wavevectors": 8, "frequency_cm-1": 35, "speed_km_per_s": 3.5, "lifetime_ps": 31, "percent_of_heat": 3.3}, {"branch": 2, "at": "q = (1/7, 0, 0)", "equivalent_wavevectors": 4, "frequency_cm-1": 28, "speed_km_per_s": 4.0, "lifetime_ps": 44, "percent_of_heat": 3.1}, {"branch": 3, "at": "q = (0, 0, 1/7)", "equivalent_wavevectors": 2, "frequency_cm-1": 72, "speed_km_per_s": 8.7, "lifetime_ps": 16, "percent_of_heat": 3.0}, {"branch": 3, "at": "q = (1/7, 0, 0)", "equivalent_wavevectors": 4, "frequency_cm-1": 51, "speed_km_per_s": 7.0, "lifetime_ps": 13, "percent_of_heat": 2.7}, {"branch": 1, "at": "q = (2/7, 1/7, 0)", "equivalent_wavevectors": 8, "frequency_cm-1": 57, "speed_km_per_s": 5.8, "lifetime_ps": 9.1, "percent_of_heat": 1.9}], "heat_capacity_weighted_anharmonic_linewidth_percent_of_frequency": 1.6, "cubic_forces_at_classical_thermal_displacements_percent_of_harmonic": 12, "four_phonon_percent_of_heat_carrying_phonons_scattering": 8, "tunnelling_percent_of_conductivity": 4}, "ground_state": {"method": "r²SCAN", "program": "dft", "energy_above_hull_meV_per_atom": 28, "magnetic_order": "none"}, "notes_on_the_results": {"notes": ["The conductivity would be 9% higher without four-phonon scattering, and unchanged in the relaxation-time approximation.", "Our own correction for the longest sound waves, which phono3py's mesh samples poorly, gives 13% of the conductivity.", "The grains' walls are taken to scatter every phonon. The conductivity in grains includes 0.32 W/(m K) of tunnelling, which was calculated again with the walls' scattering added to the modes' widths. The values by axis within one grain include tunnelling.", "Tunnelling isn't calculated again for the mean values without four-phonon scattering and with one isotope of each element, but is held at 0.32 W/(m K).", "By the fitted force constants, the lowest optical mode at Γ is 109 cm⁻¹, moving the atoms mostly perpendicular to c, with 100% of its kinetic energy on O (55% on O2 and 45% on O1); and the lowest mode of the waves that double the cell, at the zone-boundary point q = (0, 0, 1), is 69 cm⁻¹, moving the atoms mostly perpendicular to c, with 42% of its kinetic energy on In, 25% on Y, 22% on O (13% on O2) and 11% on P. A mode can be low because its atoms are heavy, so these shares needn't show which atom is held most loosely.", "A separate calculation of its harmonic spectrum, by frozen waves, found no imaginary mode at its own wavevectors."]}, "run_times": {"this_property": ["Drawing of randomly displaced supercells: 2 s on 4 vCPUs (AMD EPYC).", "r²SCAN single point, 72 runs: from 12 s (36 atoms, 2×2×2 k-mesh) to 23 s (60 atoms, 6 k-points) on 4 vCPUs (AMD EPYC), summing to 20 min.", "r²SCAN single point, 50 runs: from 5 s (60 atoms, 2×2×2 k-mesh) to 14 s (60 atoms, 12 k-points) on 16 vCPUs (AMD EPYC), summing to 7.2 min.", "r²SCAN DFPT permittivity and Born charges with their ground state (12 atoms, 4×4×4 k-mesh, further k-points of its own for the field's response): 15 s on 16 vCPUs (AMD EPYC).", "phono3py and FourPhonon, phonon Boltzmann transport with three-phonon scattering and randomly sampled four-phonon processes, after a fit of force constants to given forces (12 atoms, 686 three-phonon q-points): 9.1 min on 16 vCPUs (AMD EPYC).", "Together these used 5.7 vCPU-hours."]}}